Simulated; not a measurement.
{"film": "Ru", "face": "Ru(10-11)", "precursor": "Ru(CH2CHCHCH2)(PhEt)", "co_reactants": ["O3", "H2"], "abbreviations": {"PhEt": "ethylbenzene, C8H10"}, "about": "A calculated cycle of thermal atomic layer deposition (ALD), in growth on one face of the film itself, so it says nothing of nucleation on another material. Its values are calculated, and use a measurement only where they say so. The precursor and the process may never have been tried, and volatility wasn't calculated. * marks an adsorbed species, (g) a gas and (s) a solid. Formulas show which atoms are joined, and no multiple bonds.", "caveat": "In rev-vdW-DF2's tests of this slab with Cl, CO and an adatom, a finer k-mesh than the energies' moved an energy of adsorption by up to 0.02 eV (1.0%), a wider cell (where the site was the same) by 0.008 eV (0.4%), and more held layers by 0.09 eV (4.8%), where the percentages are of those energies' mean size.", "series": ["Thermal ALD on Ru(10-11) with O3 and then H2, in which the metal's precursor changes", "Thermal ALD on Ru(10-11) from Ru(CH2CHCHCH2)(PhEt), in which the co-reactant changes", "Thermal ALD from Ru(CH2CHCHCH2)(PhEt) and O3 and then H2, in which the film or its face changes"], "conditions": "Ru(CH2CHCHCH2)(PhEt) at 10 Pa for 2 s, then O3 at 100 Pa for 10 s, then H2 at 100 Pa for 10 s, each followed by 5 s in vacuum.", "method": {"slab": "The slab was cut from the crystal at rev-vdW-DF2's lattice (a = 2.711, c = 4.276 Å), and is 6.5 Å thick, with its lowest 50% of atoms held. In rev-vdW-DF2 its surface energy is 10% above that of the lowest face that was tried, (0001).", "dft": "Plane-wave PAW DFT in our DFT code. Each adsorbed fragment and each step was calculated alone on a slab about 11 to 14 Å wide. Learned potentials proposed poses and paths, and rev-vdW-DF2 gave the structures and the adsorbates' harmonic vibrations. r²SCAN+rVV10, optB88-vdW and RPBE are single points on those. optB88-vdW is close kin to rev-vdW-DF2, so their agreement shows little. RPBE has no dispersion, and can leave a molecule unbound on those structures, which acts as a false barrier to its landing, so its kinetics means little for bulky precursors.", "network": "The steps were listed by rule: the loss of each ligand, the scissions of small fragments, chosen transfers of H and of ligands, and the ways to volatile products. A step outside that list may be faster. A metal complex or silane that any of our cycles doses is taken only in the pose in which it lands, even where a step makes it on the face. Some have a form that is lower by 0.2 to about 2 eV, so such a step can be far too slow. A larger ligand breaks down only by the one or two routes that a rough search with the learned potential PET-MAD found easiest, and takes H in one order. That choice matters: for one Ru precursor, adding other cycles' carbon fragments cut the growth 7 to 600 times, and the precursor's own deposition thousands of times.", "rates": "Harmonic transition-state theory, on the adsorbates' own modes less a saddle's lowest, with those under 50 cm⁻¹ raised to that, and ideal gases with their full entropy. There's no tunnelling, and equivalent paths count once. Diffusion and a molecule's landing in its adsorbed state are assumed to have no barrier. An atom joins or leaves a solid, with no barrier, as a bare adatom. On a flat face a lone one usually lies well above the solid, so the last ligand may leave more easily at a real step or island. A metal atom can also do so with one of the face's O, as at a kink, and in a further run with one halogen. Either can give etching, which may or may not be real. Where DFT's layers of a compound film's own elements, or of Al or Zn, gather into islands, atoms also pass straight between those and the solids, which can speed etching as well as growth, though a step's values are a lone adatom's. Other atoms first have to leave theirs.", "simulation": "Our own mean-field rate equations, with 15 sites a nm² and nothing fitted to measurements, ran from the clean face for up to 100 cycles. Residues can go on building up for thousands, so even a growth that isn't marked as still changing may later fall, or stop. By-products never return, one with a metal, Si or B but no C or H leaves no faster than its vapour pressure in that functional allows (where it isn't also a reactant, and the calculated solids and 100 Pa of O2 can make it up; RPBE's is often many powers of ten above the others', and can give false etching), and the face keeps its structure. In a cycle, residues stay on top and block the face, and a solid that their chemical potentials favour is only noted. The precursor was also run by itself, on the steps that all its cycles on this face share, and once more with its metal's carbides, nitrides, oxides and phosphides free to grow and one atomic layer of the film within reach. Any carbon of its own can also become graphite, with no barrier, in a third such run, and in no other. In those three its own O, and its N except on a nitride, are crowded as its other fragments are. No other solid has a surface of its own, so the model can miss the growth of an oxide that ends a real window. The cycles ended sooner only where they repeated exactly, or were very slow to integrate. Any others are marked as still changing if their deposit varied by over 5% plus 0.005 atoms a nm² in the last 30, unless they swing. A swing's mean can depend on the time steps. Bare foreign adatoms that are under 1e-20 a site name no solid, unless the face also holds islands of them, or bare carbon chains.", "crowding": "A fragment's binding weakens as in DFT's layers of it, or of one with the same two or more atoms other than H, and steeply beyond the densest, which a small cell can make too sharp for a large ligand. Any other, and NH3, is raised by the layer's spreading pressure times its van der Waals footprint, and if it's volatile by at most its binding. Any attraction in DFT's layers is left out, unless single atoms gather into islands. A gas with a calculated vapour pressure counts as volatile above 1e-4 Pa, a sharp switch that can itself start or stop the growth. Only this cycle's own layers lend their curves, so another cycle on this face may crowd the same fragment differently. A molecule that may lie on top of the layer takes almost no room, so one that evaporates slowly can pile up past a layer. A metal complex's saddle is raised as its reactants are, and any other by the mean of its two sides. There are no hydrogen bonds between unlike species, so NH3 and H2O are hindered too much. In 5678 of our rev-vdW-DF2 calculations of a fragment or a saddle in a layer of another, made after this rule was chosen, the mean rise was 0.52 eV, and 0.80 eV by this rule, whose mean error was 0.50 eV (77% of the rises' mean size). 40% of those layers were of O, CO, Cl or F, and 75% on pure metals. A full layer can jam, since a step's products need their whole size in it, which can give a false lack of growth. Growth can be very sensitive to those sizes: making one residue 7% smaller cut one cycle's a hundredfold, and giving fragments that differ only in H their own sizes, in place of one, moved some onsets by over 200 K, in several functionals alike. The model also assumes that H crowds only H, that bare metal atoms crowd only each other, that a co-reactant's own O, N, halogen, Si, B, Al or Zn species crowd only each other (but for O beside a halide or oxide precursor), and that all the rest crowd each other. In DFT's layers those groups do crowd each other. The assumption stands in for a real layer's defects and for reactions on top of it, so the groups' amounts can add up to more than a real face holds. One further run has a single group. Where a layer was calculated in two cells, and its lone fragment binds more strongly in the wider one than in the narrower, that gain is left out, as is any smaller repulsion. Here an adsorbed metal atom with two or more O and nothing else is crowded as those O are, since by its footprint it would take the place of a layer of O. DFT's few cells of such oxides among O crowd them less than that, so their escape may be underestimated."}, "checks_against_measurements": ["This model missed our pass mark against published processes (70% of each outcome right, and temperatures within 50 K, better than guessing their median and 75% in order). So did an earlier version, whose cases guided its changes. It ran at its own doses, on flat faces, and is fitted to no case, but wasn't built blind to any. Growth counted, self-limited or not, at any temperature that the paper tried, unless one foreign solid stayed favoured. The figures are rev-vdW-DF2's. Its new cases are too few for a pass. Of 6 processes that grew the metal, it grew it in 3, but all of those are just old cases with one more dose. In 6 that grew an oxide or a nitride, it grew no metal, but nothing else either. For 7 precursors, its temperatures of decomposition were a mean 219 K from the published ones (42% of the absolute temperature; +162 K with its sign), or 120 K (23%; +40 K) if their carbon can become graphite, against 85 K for guessing their median. Many of the published ones are only upper bounds, and one is disputed. On the old cases, which are no test of the changes, it grew the metal in 19 of the 24 that did (RPBE in 4, and rev-vdW-DF2 in 2 if every adsorbate crowds every other), and wrongly in 3 of the 11 that didn't. It was off by 78 K (16%; +58 K) in 18 lowest reported temperatures of growth, against 47 K for guessing, and by 267 K (50%; +255 K) in 8 of decomposition, or 126 K (24%; +37 K) with graphite, against 86 K. Temperatures outside 50 to 650 °C count as those ends, and without graphite 9 of the 15 precursors didn't decompose below 650 °C. Most of the processes that grew the metal burn the ligands of Ru, Rh or Ir, and none confirms the model's growth from a chloride, or of a silicide or an aluminide.", "The model also missed our pass mark on published processes for Co, Cu, Ni, Pt, W and four nitrides, with no silicide or aluminide among them. They were listed beforehand, but the model was then changed after runs on closely related cycles, and a few weren't calculated. In rev-vdW-DF2 it grew the metal in 13 of 15 that did (7 if every adsorbate crowds every other, and 4 in RPBE), though two of those were only a Cu precursor's own decomposition. The count stayed at 13 until more of nitrogen's steps were added, which made it 14, but that came after these results had been seen, so the gain is no test. It grew the metal in just 2 of 12 more that had been set aside as poorer tests. It grew a conducting nitride in 2 of 10 that did, and only from 450 °C. Of 28 that gave an oxide, another nitride or nothing, it wrongly grew the conductor in 11 (4 with that crowding), and nothing in 14. With O₂ or O₃ as the only co-reactant, all 12 processes of Co, Cu, Ni and W really gave oxides, but it gave the metal in 7. It was off by a mean 122 K (23% of the absolute temperature; +89 K with its sign) in 11 lowest reported temperatures of growth, most of all on the nitrides, against 79 K for guessing their median. In 11 temperatures of decomposition, many only bounds and none on Cu or Ni, it was off by 264 K (51%; +264 K), or 135 K (26%; +84 K) with graphite, against 66 K. Those figures count as 650 °C the 2 that didn't grow below that, and the 7 that didn't decompose (1 with graphite).", "Against the tabulated enthalpies of 26 whole reactions of 12 precursors (halides, carbonyls and RuO₄), for each molecule of precursor, the mean absolute error was 1.57 eV (47% of the mean size) in rev-vdW-DF2, 1.59 (47%) in r²SCAN+rVV10, 1.94 (57%) in optB88-vdW and 1.76 (52%) in RPBE. Every one was too far uphill in every method, so the methods' spread doesn't show this error. VASP repeated three of them in all but RPBE, and was a further 0.05 to 0.36 eV uphill (2% to 13% of the error). In rev-vdW-DF2, 93 differences between them of over 0.3 eV (5.1 on average) were 15% off, and 95% had the right sign. So rev-vdW-DF2 missed our pass mark (0.5 eV and 15%). For 3 that burn two precursors' ligands, the mean absolute error was 5.53 eV (8.9% of the mean size) in rev-vdW-DF2, 4.46 (7.1%) in r²SCAN+rVV10, 5.67 (9.1%) in optB88-vdW and 4.88 (7.8%) in RPBE. So rev-vdW-DF2 missed our pass mark (the same).", "Against 15 barriers of small molecules on Ru, Rh, Ir and NiAl, derived from measurements (three are those of functionals that match molecular beams, one of them RPBE), the mean absolute error was 0.41 eV (46% of the mean size) in rev-vdW-DF2, 0.50 (55%) in r²SCAN+rVV10, 0.35 (39%) in optB88-vdW and 0.16 (18%) in RPBE. On average rev-vdW-DF2 put the 7 from the gas 0.56 eV (77%) too low, the 5 splittings on the surface 0.29 eV (31%) too low and the 3 recombinations 0.28 eV (22%) too high. In rev-vdW-DF2, 29 differences between them of over 0.2 eV (0.87 on average) were 58% off, and 86% had the right sign. So rev-vdW-DF2 missed our pass mark (0.2 eV and 25%, with differences under 50% off and 85% right in sign). RPBE met it. Trends between faces are barely tested. No measured case had a halogen, a precursor or a large ligand, or was on Mo or a silicide.", "Against 9 binding energies of H, O and small molecules on Ru, Rh and Ir, derived from measurements, the mean absolute error was 0.33 eV (29% of the mean size) in rev-vdW-DF2, 0.49 (43%) in r²SCAN+rVV10, 0.33 (29%) in optB88-vdW and 0.29 (25%) in RPBE. In rev-vdW-DF2, all of them were too strong. RPBE's error is mostly that of NH₃ and two alkanes, which it binds too weakly or not at all. In rev-vdW-DF2, 7 differences between them of over 0.2 eV (0.61 on average) were 25% off, and 100% had the right sign. So rev-vdW-DF2 missed our pass mark (0.2 eV and 25%, with differences under 50% off and 85% right in sign). Trends between faces are barely tested. No measured case had a halogen, a precursor or a large ligand, or was on Mo or a compound."], "this_network": {"fragments": 117, "steps": {"with a saddle": 197, "with no saddle on their lowest proposed path": 4, "with an estimated top": 2}, "layers": 12}, "how_steps_are_given": "All are for the bare face, and count from reactants that lie apart, so crowding changes them. A rate is the constant times each reactant's coverage, and a landing's is for one site at its dose's pressure. The bonds and the prefactor are rev-vdW-DF2's, and the prefactor goes with the electronic barrier at 300 °C. The lists of fastest steps rank only scissions, chosen transfers and desorption, and not additions or most other reverse steps, which may be faster.", "cycle": {"simulation": "rev-vdW-DF2's at 275 °C", "outcome": "self-limited growth", "its last cycle's balance for each Ru atom, to two figures, without traces but with side reactions, which an endless supply of gas can make huge": "Ru(CH2CHCHCH2)(PhEt)(g) + 1e+07 O3(g) + 0.59 H2(g) → Ru(s) + 0.16 cyclo[C(CHCH2)CHCHCHCHCH](g) + 11 CO2(g) + 0.074 CO(g) + 1.5e+07 O2(g) + 7.9 H2O(g)", "route": "One closed route along that cycle's net flows, for one unit of Ru. Others run beside it, so its net reaction needn't be the balance. On balance this route takes up no H2.", "net": {"reaction": "Ru(CH2CHCHCH2)(PhEt)(g) + 32/3 O3(g) → Ru(s) + 12 CO2(g) + 8 H2O(g)", "electronic energy, and free energy at 200, 300 and 400 °C with each gas at 1 bar, in eV": {"rev-vdW-DF2": [-80.89, -85.99, -87.14, -88.28], "r²SCAN+rVV10": [-85.45, -90.55, -91.71, -92.85], "optB88-vdW": [-81.43, -86.53, -87.68, -88.82], "RPBE": [-81.73, -86.82, -87.98, -89.12]}, "agreement": "The functionals agree on the sign at 300 °C, where they differ by up to 4.57 eV, or 5% of its mean size.", "by_other_methods": {"about": "Enthalpy at 298 K, partly from measurement. The gases and the solid's free atoms are in each method, in Gaussians, with rev-vdW-DF2's vibrations. The atoms condense by their elements' measured enthalpies of sublimation (CRC Handbook, 2000), and a compound forms from its elements in rev-vdW-DF2. It has no spin–orbit coupling, whose lowering of a heavy atom would put deposition further downhill. No rate or simulation uses it. Against the tabulated enthalpies of 12 reductions of gaseous halides and oxides by H₂, the mean absolute error was 0.46 eV (20% of the mean size) in ωB97M-V, 0.55 (23%) in ωB97M(2) and 0.35 (15%) in CCSD(T). So ωB97M-V missed our pass mark (0.5 eV and 15%). On the 26 reactions by which the slabs' methods were checked, the mean absolute error was 0.72 eV (21% of the mean size) in ωB97M-V, 0.85 (25%) in ωB97M(2) and 0.32 (9.4%) in CCSD(T). On the 3 that burn ligands, the mean absolute error was 1.68 eV (2.7% of the mean size) in ωB97M-V, 1.68 (2.7%) in ωB97M(2) and 0.32 (2.1%) in CCSD(T) (on the 1 that gave a value). No scored case had Rh or Ir.", "enthalpy_at_25_°C_eV": {"CCSD(T)": -87.36, "ωB97M-V": -90.14, "ωB97M(2)": -89.15}}}, "doses": [{"dose": "Ru(CH2CHCHCH2)(PhEt)", "sum": "Ru(CH2CHCHCH2)(PhEt)(g) → Ru(s) + CCHC(C)CHC* + 2 CCHC* + 6 H2(g)", "steps": [{"step": "Ru(CH2CHCHCH2)(PhEt)(g) → Ru(CH2CHCHCH2)(PhEt)*", "rev-vdW-DF2": [-5.04, 0.0, 3.7, 3.7, 3.6], "r²SCAN+rVV10": [-5.69, 0.0, 3.7, 3.7, 3.6], "optB88-vdW": [-4.84, 0.0, 3.7, 3.7, 3.6], "RPBE": [-1.96, 0.0, 3.7, 3.7, 3.6]}, {"step": "Ru(CH2CHCHCH2)(PhEt)* → Ru(CH2CHCHCH2)* + PhEt*", "rev-vdW-DF2": [-0.35, 0.12, 11.3, 11.5, 11.6], "r²SCAN+rVV10": [-0.39, 0.07, 11.9, 12.0, 12.0], "optB88-vdW": [-0.35, 0.18, 10.7, 11.0, 11.2], "RPBE": [-0.36, 0.3, 9.4, 9.9, 10.3], "bonds_at_the_saddle": "Ru–C 2.57 Å", "log10_prefactor": 12.6}, {"step": "PhEt* → cyclo[C(CHCH3)CHCHCHCHCH]* + H*", "rev-vdW-DF2": [-0.63, 0.11, 12.7, 12.8, 12.8], "r²SCAN+rVV10": [-0.69, 0.09, 12.9, 13.0, 13.0], "optB88-vdW": [-0.63, 0.17, 12.0, 12.2, 12.4], "RPBE": [-0.51, 0.22, 11.6, 11.8, 12.0], "bonds_at_the_saddle": "C–H 1.44 Å", "log10_prefactor": 13.7}, {"step": "cyclo[C(CHCH3)CHCHCHCHCH]* → cyclo[C(CHCH2)CHCHCHCHCH]* + H*", "rev-vdW-DF2": [-0.55, 0.36, 10.5, 10.9, 11.2], "r²SCAN+rVV10": [-0.67, 0.34, 10.7, 11.0, 11.3], "optB88-vdW": [-0.42, 0.51, 8.9, 9.6, 10.1], "RPBE": [-0.34, 0.54, 8.6, 9.4, 9.9], "bonds_at_the_saddle": "C–H 1.44 Å", "log10_prefactor": 14.1}, {"step": "cyclo[C(CHCH2)CHCHCHCHCH]* → cyclo[C(CHCH)CHCHCHCHCH]* + H*", "rev-vdW-DF2": [-0.22, 0.42, 9.8, 10.4, 10.8], "r²SCAN+rVV10": [-0.27, 0.43, 9.7, 10.3, 10.7], "optB88-vdW": [-0.16, 0.46, 9.3, 10.0, 10.5], "RPBE": [-0.16, 0.47, 9.3, 10.0, 10.4], "bonds_at_the_saddle": "C–H 1.63 Å", "log10_prefactor": 14.1}, {"step": "cyclo[C(CHCH)CHCHCHCHCH]* → cyclo[C(CHC)CHCHCHCHCH]* + H*", "rev-vdW-DF2": [-0.43, 0.38, 10.2, 10.7, 11.1], "r²SCAN+rVV10": [-0.52, 0.37, 10.3, 10.8, 11.2], "optB88-vdW": [-0.27, 0.48, 9.1, 9.8, 10.3], "RPBE": [-0.34, 0.47, 9.2, 9.9, 10.4], "bonds_at_the_saddle": "C–H 1.57 Å", "log10_prefactor": 14.0}, {"step": "cyclo[C(CHC)CHCHCHCHCH]* → cyclo[C(CHC)CHCCHCHCH]* + H*", "rev-vdW-DF2": [0.23, 0.83, 6.1, 7.4, 8.2], "r²SCAN+rVV10": [0.18, 0.85, 5.9, 7.2, 8.1], "optB88-vdW": [0.36, 0.96, 4.8, 6.3, 7.3], "RPBE": [0.39, 1.01, 4.3, 5.8, 6.9], "bonds_at_the_saddle": "C–H 1.64 Å", "log10_prefactor": 14.7}, {"step": "cyclo[C(CHC)CHCCHCHCH]* → cyclo[C(CHC)CCCHCHCH]* + H*", "rev-vdW-DF2": [-0.19, 0.62, 7.6, 8.6, 9.3], "r²SCAN+rVV10": [-0.26, 0.63, 7.5, 8.5, 9.3], "optB88-vdW": [-0.15, 0.65, 7.3, 8.4, 9.1], "RPBE": [-0.17, 0.65, 7.3, 8.4, 9.1], "bonds_at_the_saddle": "C–H 1.53 Å", "log10_prefactor": 14.1}, {"step": "cyclo[C(CHC)CCCHCHCH]* → CCHCHCHC(C)CHC*", "rev-vdW-DF2": [-0.38, 1.23, 0.9, 3.1, 4.7], "r²SCAN+rVV10": [-0.47, 1.34, -0.3, 2.2, 3.9], "optB88-vdW": [-0.25, 1.09, 2.3, 4.3, 5.7], "RPBE": [-0.36, 0.73, 6.2, 7.5, 8.5], "bonds_at_the_saddle": "C–C 2.37 Å", "log10_prefactor": 13.9}, {"step": "CCHCHCHC(C)CHC* → CCHC(C)CHCCHC* + H*", "rev-vdW-DF2": [-0.43, 0.83, 5.9, 7.2, 8.1], "r²SCAN+rVV10": [-0.49, 0.88, 5.4, 6.8, 7.8], "optB88-vdW": [-0.35, 0.95, 4.6, 6.1, 7.2], "RPBE": [-0.38, 0.92, 4.9, 6.4, 7.5], "bonds_at_the_saddle": "C–H 1.53 Å", "log10_prefactor": 14.5}, {"step": "CCHC(C)CHCCHC* → CCHC(C)CHC* + CHC*", "rev-vdW-DF2": [-0.15, 0.94, 4.0, 5.7, 6.9], "r²SCAN+rVV10": [-0.25, 0.93, 4.1, 5.7, 6.9], "optB88-vdW": [-0.07, 1.0, 3.3, 5.1, 6.4], "RPBE": [-0.14, 1.03, 3.0, 4.9, 6.2], "bonds_at_the_saddle": "C–C 1.93 Å", "log10_prefactor": 13.9}, {"step": "Ru(CH2CHCHCH2)* → Ru(CH2CHCHCH)* + H*", "rev-vdW-DF2": [-0.37, 0.3, 11.0, 11.3, 11.5], "r²SCAN+rVV10": [-0.49, 0.25, 11.5, 11.7, 11.9], "optB88-vdW": [-0.19, 0.47, 9.2, 9.8, 10.2], "RPBE": [-0.26, 0.42, 9.8, 10.3, 10.6], "bonds_at_the_saddle": "C–H 1.52 Å", "log10_prefactor": 14.0}, {"step": "Ru(CH2CHCHCH)* → Ru* + CH2CHCHCH*", "rev-vdW-DF2": [-0.13, 0.71, 5.4, 6.7, 7.6], "r²SCAN+rVV10": [-0.1, 0.78, 4.7, 6.1, 7.1], "optB88-vdW": [-0.13, 0.72, 5.3, 6.6, 7.5], "RPBE": [0.06, 0.94, 3.0, 4.7, 5.9], "bonds_at_the_saddle": "Ru–C 2.93 Å", "log10_prefactor": 12.9}, {"step": "CH2CHCHCH* → CH2CHCHC* + H*", "rev-vdW-DF2": [-0.67, 0.22, 11.6, 11.8, 12.0], "r²SCAN+rVV10": [-0.75, 0.22, 11.6, 11.9, 12.0], "optB88-vdW": [-0.57, 0.26, 11.2, 11.5, 11.7], "RPBE": [-0.61, 0.24, 11.4, 11.7, 11.9], "bonds_at_the_saddle": "C–H 1.59 Å", "log10_prefactor": 13.8}, {"step": "CH2CHCHC* → CHCHCHC* + H*", "rev-vdW-DF2": [-0.44, 0.37, 10.1, 10.7, 11.1], "r²SCAN+rVV10": [-0.5, 0.4, 9.8, 10.4, 10.9], "optB88-vdW": [-0.34, 0.41, 9.7, 10.3, 10.8], "RPBE": [-0.35, 0.39, 9.9, 10.5, 10.9], "bonds_at_the_saddle": "C–H 1.65 Å", "log10_prefactor": 13.9}, {"step": "CHCHCHC* → CCHCHC* + H*", "rev-vdW-DF2": [-0.44, 0.45, 9.6, 10.3, 10.8], "r²SCAN+rVV10": [-0.53, 0.48, 9.3, 10.1, 10.6], "optB88-vdW": [-0.38, 0.47, 9.4, 10.1, 10.6], "RPBE": [-0.38, 0.45, 9.7, 10.3, 10.8], "bonds_at_the_saddle": "C–H 1.65 Å", "log10_prefactor": 14.3}, {"step": "CCHCHC* → 2 CHC*", "rev-vdW-DF2": [0.2, 1.47, -1.1, 1.5, 3.4], "r²SCAN+rVV10": [0.11, 1.52, -1.6, 1.1, 3.0], "optB88-vdW": [0.28, 1.5, -1.4, 1.2, 3.1], "RPBE": [0.21, 1.53, -1.7, 1.0, 2.9], "bonds_at_the_saddle": "C–C 2.02 Å", "log10_prefactor": 14.5}, {"step": "CHC* → CH* + C*", "rev-vdW-DF2": [-1.05, 0.52, 7.7, 8.6, 9.2], "r²SCAN+rVV10": [-1.2, 0.52, 7.7, 8.6, 9.2], "optB88-vdW": [-0.97, 0.58, 7.0, 8.1, 8.8], "RPBE": [-0.96, 0.55, 7.3, 8.3, 9.0], "bonds_at_the_saddle": "C–C 1.92 Å", "log10_prefactor": 13.2}, {"step": "CH* → C* + H*", "rev-vdW-DF2": [-0.12, 0.9, 5.1, 6.6, 7.6], "r²SCAN+rVV10": [-0.23, 0.88, 5.3, 6.8, 7.8], "optB88-vdW": [-0.03, 1.01, 4.0, 5.7, 6.8], "RPBE": [-0.03, 0.97, 4.4, 6.0, 7.1], "bonds_at_the_saddle": "C–H 1.47 Å", "log10_prefactor": 14.5}, {"step": "CHC* + C* → CCHC*", "times": "2", "rev-vdW-DF2": [0.81, 1.11, 1.0, 3.1, 4.5], "r²SCAN+rVV10": [0.95, 1.25, -0.5, 1.8, 3.5], "optB88-vdW": [0.78, 1.1, 1.1, 3.2, 4.6], "RPBE": [0.77, 1.09, 1.3, 3.3, 4.7], "bonds_at_the_saddle": "C–C 1.91 Å", "log10_prefactor": 12.8}, {"step": "2 H* → H2*, with no saddle by assumption", "times": "6", "note": "Many starts of H2* fell apart as they relaxed on the learned potential PET-MAD, so the simulation lets it split and rejoin with no saddle, beside any path that has one. DFT didn't test that.", "reaction_energy_eV": {"rev-vdW-DF2": 0.81, "r²SCAN+rVV10": 0.92, "optB88-vdW": 0.74, "RPBE": 0.74}}, {"step": "H2* → H2(g)", "times": "6", "rev-vdW-DF2": [0.53, 0.53, 9.0, 9.9, 10.5], "r²SCAN+rVV10": [0.68, 0.68, 7.4, 8.6, 9.4], "optB88-vdW": [0.47, 0.47, 9.6, 10.4, 10.9], "RPBE": [0.32, 0.32, 11.3, 11.8, 12.1], "log10_prefactor": 14.6}, {"step": "Ru* → Ru(s)", "reaction_energy_eV": {"rev-vdW-DF2": -0.82, "r²SCAN+rVV10": -0.86, "optB88-vdW": -0.75, "RPBE": -0.7}}]}, {"dose": "O3", "sum": "CCHC(C)CHC* + 32/3 O3(g) + 2 CCHC* → 12 CO2(g) + 2 H2O(g) + 6 O*", "steps": [{"step": "O3(g) → 3 O*", "times": "32/3", "note": "No minimum was found for O3*, whose pieces stand for it.", "rev-vdW-DF2": [-10.74, 0.0, 5.1, 5.0, 5.0], "r²SCAN+rVV10": [-11.52, 0.0, 5.1, 5.0, 5.0], "optB88-vdW": [-10.78, 0.0, 5.1, 5.0, 5.0], "RPBE": [-9.54, 0.0, 5.1, 5.0, 5.0]}, {"step": "CCHC* → CHC* + C*", "times": "2", "rev-vdW-DF2": [-0.81, 0.31, 10.1, 10.6, 11.0], "r²SCAN+rVV10": [-0.95, 0.3, 10.1, 10.7, 11.1], "optB88-vdW": [-0.78, 0.31, 10.0, 10.6, 11.0], "RPBE": [-0.77, 0.32, 10.0, 10.5, 10.9], "bonds_at_the_saddle": "C–C 1.91 Å", "log10_prefactor": 13.3}, {"step": "CCHC(C)CHC* + O* → CCHC(C)CH(C)O*", "rev-vdW-DF2": [1.68, 1.92, -7.4, -3.8, -1.3], "r²SCAN+rVV10": [1.8, 2.1, -9.3, -5.4, -2.7], "optB88-vdW": [1.68, 1.91, -7.2, -3.7, -1.2], "RPBE": [1.71, 1.96, -7.8, -4.2, -1.6], "bonds_at_the_saddle": "C–O 1.86 Å", "log10_prefactor": 13.1}, {"step": "CCHC(C)CH(C)O* → CCHC(C)CHO* + C*", "rev-vdW-DF2": [-1.04, 0.5, 8.4, 9.3, 9.9], "r²SCAN+rVV10": [-1.2, 0.5, 8.4, 9.3, 9.9], "optB88-vdW": [-1.08, 0.47, 8.7, 9.5, 10.1], "RPBE": [-1.21, 0.44, 9.0, 9.8, 10.4], "bonds_at_the_saddle": "C–C 2.01 Å", "log10_prefactor": 13.7}, {"step": "CCHC(C)CHO* → CCHC(C)CO* + H*", "rev-vdW-DF2": [0.07, 0.78, 6.7, 7.9, 8.7], "r²SCAN+rVV10": [0.04, 0.79, 6.6, 7.8, 8.6], "optB88-vdW": [0.19, 0.91, 5.3, 6.8, 7.7], "RPBE": [0.06, 0.93, 5.1, 6.5, 7.6], "bonds_at_the_saddle": "C–H 1.60 Å", "log10_prefactor": 14.7}, {"step": "CCHC(C)CO* → CCHCC* + CO*", "rev-vdW-DF2": [-0.64, 0.56, 8.1, 9.1, 9.8], "r²SCAN+rVV10": [-0.75, 0.56, 8.0, 9.0, 9.7], "optB88-vdW": [-0.61, 0.51, 8.6, 9.5, 10.1], "RPBE": [-0.61, 0.52, 8.5, 9.4, 10.1], "bonds_at_the_saddle": "C–C 2.12 Å", "log10_prefactor": 14.0}, {"step": "CCHCC* + O* → CCHC(C)O*", "rev-vdW-DF2": [0.5, 1.64, -4.3, -1.3, 0.9], "r²SCAN+rVV10": [0.61, 1.81, -6.1, -2.7, -0.4], "optB88-vdW": [0.47, 1.64, -4.3, -1.2, 0.9], "RPBE": [0.21, 1.72, -5.1, -1.9, 0.3], "bonds_at_the_saddle": "C–O 2.01 Å", "log10_prefactor": 13.2}, {"step": "CCHC(C)O* → CCO* + CHC*", "rev-vdW-DF2": [-0.35, 0.76, 6.0, 7.4, 8.3], "r²SCAN+rVV10": [-0.42, 0.8, 5.6, 7.0, 8.0], "optB88-vdW": [-0.35, 0.75, 6.0, 7.4, 8.3], "RPBE": [-0.38, 0.81, 5.4, 6.9, 7.9], "bonds_at_the_saddle": "C–C 2.05 Å", "log10_prefactor": 14.0}, {"step": "CCO* → CO* + C*", "rev-vdW-DF2": [-0.98, 0.49, 8.1, 8.9, 9.5], "r²SCAN+rVV10": [-1.14, 0.44, 8.6, 9.3, 9.8], "optB88-vdW": [-0.84, 0.61, 6.8, 7.8, 8.6], "RPBE": [-0.78, 0.59, 7.0, 8.0, 8.7], "bonds_at_the_saddle": "C–C 1.67 Å", "log10_prefactor": 13.2}, {"step": "CHC* + O* → CHCO*", "times": "3", "rev-vdW-DF2": [0.94, 1.72, -5.5, -2.3, -0.1], "r²SCAN+rVV10": [0.98, 1.86, -7.0, -3.6, -1.1], "optB88-vdW": [0.91, 1.64, -4.6, -1.6, 0.6], "RPBE": [0.93, 1.72, -5.6, -2.4, -0.1], "bonds_at_the_saddle": "C–O 1.89 Å", "log10_prefactor": 12.8}, {"step": "CHCO* → CO* + CH*", "times": "3", "rev-vdW-DF2": [-1.21, 0.44, 8.9, 9.8, 10.3], "r²SCAN+rVV10": [-1.23, 0.53, 8.0, 9.0, 9.6], "optB88-vdW": [-1.2, 0.41, 9.2, 10.0, 10.5], "RPBE": [-1.37, 0.18, 11.7, 12.1, 12.3], "bonds_at_the_saddle": "C–C 1.73 Å", "log10_prefactor": 13.6}, {"step": "CH* + O* → HCO*", "times": "3", "rev-vdW-DF2": [1.33, 1.9, -7.3, -3.7, -1.2], "r²SCAN+rVV10": [1.44, 2.04, -8.8, -5.0, -2.3], "optB88-vdW": [1.26, 1.81, -6.4, -3.0, -0.6], "RPBE": [1.3, 1.89, -7.3, -3.7, -1.2], "bonds_at_the_saddle": "C–O 1.90 Å", "log10_prefactor": 12.9}, {"step": "HCO* → CO* + H*", "times": "3", "rev-vdW-DF2": [-0.67, 0.53, 9.0, 9.8, 10.4], "r²SCAN+rVV10": [-0.71, 0.48, 9.5, 10.3, 10.8], "optB88-vdW": [-0.6, 0.59, 8.3, 9.2, 9.9], "RPBE": [-0.81, 0.52, 9.1, 9.9, 10.5], "bonds_at_the_saddle": "C–H 1.49 Å", "log10_prefactor": 14.5}, {"step": "C* + O* → CO*", "times": "4", "rev-vdW-DF2": [0.78, 2.29, -10.9, -6.7, -3.7], "r²SCAN+rVV10": [0.95, 2.45, -12.6, -8.1, -4.9], "optB88-vdW": [0.69, 2.28, -10.8, -6.6, -3.6], "RPBE": [0.52, 2.25, -10.5, -6.4, -3.4], "bonds_at_the_saddle": "C–O 1.76 Å", "log10_prefactor": 13.4}, {"step": "CO* + O* → CO2*", "times": "12", "rev-vdW-DF2": [1.28, 1.52, -3.3, -0.5, 1.5], "r²SCAN+rVV10": [1.24, 1.58, -4.0, -1.0, 1.0], "optB88-vdW": [1.27, 1.46, -2.7, 0.1, 2.0], "RPBE": [1.4, 1.51, -3.2, -0.4, 1.6], "bonds_at_the_saddle": "C–O 1.68 Å", "log10_prefactor": 12.9}, {"step": "CO2* → CO2(g)", "times": "12", "rev-vdW-DF2": [0.86, 0.86, 7.4, 9.0, 10.1], "r²SCAN+rVV10": [1.14, 1.14, 4.4, 6.5, 8.0], "optB88-vdW": [0.79, 0.79, 8.1, 9.6, 10.6], "RPBE": [-0.15, 0.0, 13.0, 13.1, 13.1], "log10_prefactor": 16.5}, {"step": "H* + O* → OH*", "times": "4", "rev-vdW-DF2": [0.59, 1.33, -0.3, 2.1, 3.8], "r²SCAN+rVV10": [0.61, 1.43, -1.4, 1.2, 3.0], "optB88-vdW": [0.55, 1.32, -0.2, 2.1, 3.8], "RPBE": [0.6, 1.34, -0.4, 2.0, 3.7], "bonds_at_the_saddle": "O–H 1.35 Å", "log10_prefactor": 13.8}, {"step": "2 OH* → H2O* + O*", "times": "2", "rev-vdW-DF2": [0.23, 0.61, 6.4, 7.5, 8.3], "r²SCAN+rVV10": [0.36, 0.72, 5.2, 6.5, 7.4], "optB88-vdW": [0.21, 0.56, 6.9, 7.9, 8.6], "RPBE": [-0.07, 0.46, 8.0, 8.8, 9.4], "bonds_at_the_saddle": "O–H 1.05 Å, H–O 1.48 Å", "log10_prefactor": 12.8}, {"step": "H2O* → H2O(g)", "times": "2", "rev-vdW-DF2": [0.65, 0.65, 8.6, 9.6, 10.3], "r²SCAN+rVV10": [0.78, 0.78, 7.3, 8.5, 9.4], "optB88-vdW": [0.66, 0.66, 8.5, 9.6, 10.2], "RPBE": [0.26, 0.26, 12.8, 13.1, 13.1], "log10_prefactor": 15.4}]}, {"dose": "H2", "sum": "6 H2(g) + 6 O* → 6 H2O(g)", "steps": [{"step": "H2(g) → H2*", "times": "6", "rev-vdW-DF2": [-0.53, 0.0, 5.8, 5.7, 5.7], "r²SCAN+rVV10": [-0.68, 0.0, 5.8, 5.7, 5.7], "optB88-vdW": [-0.47, 0.0, 5.8, 5.7, 5.7], "RPBE": [-0.32, 0.0, 5.8, 5.7, 5.7]}, {"step": "H2* → 2 H*, with no saddle by assumption", "times": "6", "note": "Many starts of H2* fell apart as they relaxed on the learned potential PET-MAD, so the simulation lets it split and rejoin with no saddle, beside any path that has one. DFT didn't test that.", "reaction_energy_eV": {"rev-vdW-DF2": -0.81, "r²SCAN+rVV10": -0.92, "optB88-vdW": -0.74, "RPBE": -0.74}}, {"step": "H* + O* → OH*", "times": "12", "values": "as above"}, {"step": "2 OH* → H2O* + O*", "times": "6", "values": "as above"}, {"step": "H2O* → H2O(g)", "times": "6", "values": "as above"}]}]}, "competing_reactions": {"fastest_steps_of_each_reactant_and_ligand": {"Ru(CH2CHCHCH2)(PhEt)*": [{"step": "Ru(CH2CHCHCH2)(PhEt)* → Ru(PhEt)* + CH2CHCHCH2*", "rev-vdW-DF2": [-0.1, 0.12, 11.3, 11.6, 11.8], "r²SCAN+rVV10": [-0.11, 0.11, 11.4, 11.7, 11.9], "optB88-vdW": [-0.18, 0.1, 11.5, 11.7, 11.9], "RPBE": [-0.62, 0.12, 11.3, 11.6, 11.8], "bonds_at_the_saddle": "Ru–C 2.69 Å", "log10_prefactor": 12.7}, {"step": "Ru(CH2CHCHCH2)(PhEt)* → Ru(CH2CHCHCH2)* + PhEt*", "values": "as above"}, {"step": "Ru(CH2CHCHCH2)(PhEt)* → Ru(CH2CHCHCH)(PhEt)* + H*", "rev-vdW-DF2": [-0.06, 0.34, 10.6, 11.0, 11.3], "r²SCAN+rVV10": [-0.11, 0.34, 10.5, 11.0, 11.3], "optB88-vdW": [-0.01, 0.4, 9.9, 10.5, 10.9], "RPBE": [-0.01, 0.39, 10.0, 10.5, 10.9], "bonds_at_the_saddle": "C–H 1.64 Å", "log10_prefactor": 14.0}, {"step": "Ru(CH2CHCHCH2)(PhEt)* → Ru(CH2CHCHCH2)(PhEt)(g)", "rev-vdW-DF2": [5.04, 5.04, -36.2, -26.6, -19.9], "r²SCAN+rVV10": [5.69, 5.69, -43.1, -32.3, -24.8], "optB88-vdW": [4.84, 4.84, -34.0, -24.9, -18.5], "RPBE": [1.96, 1.96, -3.3, 0.5, 3.1], "log10_prefactor": 17.7}], "H2*": [{"step": "H2* → 2 H*", "rev-vdW-DF2": [-0.81, 0.03, 13.0, 13.1, 13.1], "r²SCAN+rVV10": [-0.92, 0.02, 13.0, 13.1, 13.1], "optB88-vdW": [-0.74, 0.05, 12.9, 12.9, 12.9], "RPBE": [-0.74, 0.04, 13.0, 13.0, 13.0], "bonds_at_the_saddle": "H–H 1.07 Å", "log10_prefactor": 13.3}, {"step": "H2* → H2(g)", "values": "as above"}], "CH2CHCHCH2*": [{"step": "CH2CHCHCH2* → CH2CHCHCH* + H*", "rev-vdW-DF2": [-0.34, 0.3, 10.9, 11.4, 11.6], "r²SCAN+rVV10": [-0.4, 0.31, 10.9, 11.3, 11.6], "optB88-vdW": [-0.28, 0.35, 10.5, 11.0, 11.3], "RPBE": [-0.28, 0.35, 10.5, 11.0, 11.3], "bonds_at_the_saddle": "C–H 1.61 Å", "log10_prefactor": 14.0}, {"step": "CH2CHCHCH2* + O* → CH2CHCHCH* + OH*", "rev-vdW-DF2": [0.25, 1.34, 0.2, 2.5, 4.2], "r²SCAN+rVV10": [0.21, 1.45, -1.0, 1.5, 3.3], "optB88-vdW": [0.27, 1.32, 0.4, 2.7, 4.3], "RPBE": [0.32, 1.31, 0.5, 2.8, 4.4], "bonds_at_the_saddle": "C–H 1.37 Å, H–O 1.36 Å", "log10_prefactor": 14.3}, {"step": "CH2CHCHCH2* → CH2CHCHCH2(g)", "rev-vdW-DF2": [2.75, 2.75, -11.4, -6.2, -2.6], "r²SCAN+rVV10": [3.19, 3.19, -16.0, -10.0, -5.8], "optB88-vdW": [2.52, 2.52, -8.9, -4.1, -0.8], "RPBE": [1.27, 1.27, 4.4, 6.8, 8.5], "log10_prefactor": 18.0}], "PhEt*": [{"step": "PhEt* → cyclo[C(CHCH3)CHCHCHCHCH]* + H*", "values": "as above"}, {"step": "PhEt* + O* → cyclo[C(CHCH3)CHCHCHCHCH]* + OH*", "rev-vdW-DF2": [-0.04, 1.3, 0.7, 2.9, 4.5], "r²SCAN+rVV10": [-0.09, 1.34, 0.2, 2.5, 4.1], "optB88-vdW": [-0.08, 1.32, 0.4, 2.7, 4.3], "RPBE": [0.09, 1.43, -0.7, 1.7, 3.5], "bonds_at_the_saddle": "C–H 1.48 Å, H–O 1.28 Å", "log10_prefactor": 14.3}, {"step": "PhEt* → PhEt(g)", "rev-vdW-DF2": [2.81, 2.81, -11.5, -6.2, -2.5], "r²SCAN+rVV10": [3.26, 3.26, -16.3, -10.2, -5.9], "optB88-vdW": [2.56, 2.56, -8.8, -4.0, -0.6], "RPBE": [0.59, 0.59, 12.1, 13.1, 13.1], "log10_prefactor": 18.5}]}, "the_precursor_alone": {"gases_given_off_less_taken_up_per_nm2": {"H2(g)": 10, "Ru(CH2CHCHCH2)(PhEt)(g)": -2.0, "cyclo[C(CHCH2)CHCHCHCHCH](g)": 0.57, "CH2CHCHCH2(g)": 0.039, "PhEt(g)": 0.0081}, "left_on_each_nm2": {"CCHC(C)CHCCHC*": 0.42, "C2*": 0.13}, "doubt": "On a real face they may stay, or react in another way.", "one_of_its_routes": "Ru(CH2CHCHCH2)(PhEt)(g) → Ru(s) + cyclo[C(CHCH2)CHCHCHCHCH](g) + 2/3 CCHC(C)CHC* + 10/3 H2(g)", "steps": [{"step": "Ru(CH2CHCHCH2)(PhEt)(g) → Ru(CH2CHCHCH2)(PhEt)*", "values": "as above"}, {"step": "Ru(CH2CHCHCH2)(PhEt)* → Ru(cyclo[C(CHCH3)CHCHCHCHCH])(CH2CHCHCH2)* + H*", "rev-vdW-DF2": [-0.62, 0.59, 7.8, 8.6, 9.2], "r²SCAN+rVV10": [-0.71, 0.61, 7.6, 8.5, 9.1], "optB88-vdW": [-0.6, 0.69, 6.8, 7.8, 8.5], "RPBE": [-0.4, 0.88, 4.8, 6.1, 7.1], "bonds_at_the_saddle": "C–H 1.53 Å", "log10_prefactor": 13.8}, {"step": "Ru(cyclo[C(CHCH3)CHCHCHCHCH])(CH2CHCHCH2)* → Ru(CH2CHCHCH2)* + cyclo[C(CHCH3)CHCHCHCHCH]*", "note": "Its lowest proposed path only rose, with no saddle, so the barrier is a lower bound for that path.", "rev-vdW-DF2": [-0.36, 0.14, 11.5, 11.8, 11.9], "r²SCAN+rVV10": [-0.37, 0.11, 11.8, 12.0, 12.1], "optB88-vdW": [-0.39, 0.16, 11.3, 11.5, 11.7], "RPBE": [-0.47, 0.19, 11.0, 11.3, 11.5], "log10_prefactor": 13.0}, {"step": "cyclo[C(CHCH3)CHCHCHCHCH]* → cyclo[C(CHCH2)CHCHCHCHCH]* + H*", "values": "as above"}, {"step": "cyclo[C(CHCH2)CHCHCHCHCH]* → cyclo[C(CHCH2)CHCHCHCHCH](g)", "rev-vdW-DF2": [4.04, 4.04, -23.5, -16.0, -10.7], "r²SCAN+rVV10": [4.58, 4.58, -29.2, -20.6, -14.7], "optB88-vdW": [3.76, 3.76, -20.5, -13.4, -8.5], "RPBE": [1.72, 1.72, 1.2, 4.5, 6.7], "log10_prefactor": 19.6}, {"step": "Ru(CH2CHCHCH2)* → Ru(CH2CHCHCH)* + H*", "values": "as above"}, {"step": "Ru(CH2CHCHCH)* → Ru* + CH2CHCHCH*", "values": "as above"}, {"step": "CH2CHCHCH* → CH2CHCHC* + H*", "values": "as above"}, {"step": "CH2CHCHC* → CHCHCHC* + H*", "values": "as above"}, {"step": "CHCHCHC* → CCHCHC* + H*", "values": "as above"}, {"step": "CCHCHC* → 2 CHC*", "values": "as above"}, {"step": "CHC* → CH* + C*", "times": "2/3", "values": "as above"}, {"step": "2 CHC* → CHCCHC*", "times": "2/3", "rev-vdW-DF2": [0.27, 1.19, 0.2, 2.4, 4.0], "r²SCAN+rVV10": [0.38, 1.3, -1.1, 1.4, 3.1], "optB88-vdW": [0.16, 1.1, 1.1, 3.2, 4.6], "RPBE": [0.22, 1.21, -0.1, 2.2, 3.8], "bonds_at_the_saddle": "C–C 2.36 Å", "log10_prefactor": 12.8}, {"step": "CH* → C* + H*", "times": "2/3", "values": "as above"}, {"step": "CHCCHC* + C* → CCHCCHC*", "times": "2/3", "rev-vdW-DF2": [0.76, 1.24, -0.3, 2.0, 3.6], "r²SCAN+rVV10": [0.91, 1.33, -1.2, 1.2, 3.0], "optB88-vdW": [0.72, 1.28, -0.7, 1.7, 3.4], "RPBE": [0.72, 1.27, -0.7, 1.7, 3.4], "bonds_at_the_saddle": "C–C 1.89 Å", "log10_prefactor": 12.9}, {"step": "CCHCCHC* + C* → CCHC(C)CHC*", "times": "2/3", "rev-vdW-DF2": [0.12, 1.79, -5.9, -2.5, -0.2], "r²SCAN+rVV10": [0.23, 2.0, -8.1, -4.4, -1.8], "optB88-vdW": [0.04, 1.71, -5.0, -1.8, 0.4], "RPBE": [0.1, 1.76, -5.5, -2.2, 0.1], "bonds_at_the_saddle": "C–C 2.19 Å", "log10_prefactor": 13.2}, {"step": "2 H* → H2*, with no saddle by assumption", "times": "10/3", "values": "as above"}, {"step": "H2* → H2(g)", "times": "10/3", "values": "as above"}, {"step": "Ru* → Ru(s)", "values": "as above"}]}, "by_thermodynamics": {"about": "Each reactant's most favourable overall reaction by itself or with the film, whatever its rate, among the calculated solids and this network's gases, by rev-vdW-DF2's free energy at 300 °C.", "Ru(CH2CHCHCH2)(PhEt)": {"reaction": "Ru(CH2CHCHCH2)(PhEt)(g) → Ru(s) + 8 C(s) + 4 CH4(g)", "electronic energy, and free energy at 200, 300 and 400 °C with each gas at 1 bar, in eV": {"rev-vdW-DF2": [-5.2, -7.1, -7.46, -7.79], "r²SCAN+rVV10": [-5.33, -7.23, -7.58, -7.92], "optB88-vdW": [-5.32, -7.23, -7.58, -7.91], "RPBE": [-4.37, -6.28, -6.63, -6.97]}, "agreement": "The functionals agree on the sign at 300 °C, where they differ by up to 0.95 eV, or 13% of its mean size."}, "O3": {"reaction": "3/2 Ru(s) + O3(g) → 3/2 RuO2(s)", "electronic energy, and free energy at 200, 300 and 400 °C with each gas at 1 bar, in eV": {"rev-vdW-DF2": [-6.59, -5.51, -5.3, -5.09], "r²SCAN+rVV10": [-7.4, -6.32, -6.11, -5.9], "optB88-vdW": [-7.05, -5.96, -5.75, -5.54], "RPBE": [-5.23, -4.15, -3.94, -3.73]}, "agreement": "The functionals agree on the sign at 300 °C, where they differ by up to 2.17 eV, or 41% of its mean size."}, "H2": "none"}, "decomposition_in_the_gas": {"method": "Single points in Gaussian bases in our DFT code, on PBE0-D3(BJ) structures, for the single steps that a search with the learned potential OrbMol-v2 found likeliest. Saddles have transition-state theory's rates, and bonds that break without one a ceiling, from rejoining at every collision. The rates are for 10 Pa of the vapour in 100 Pa of N2, and are forward ones alone, so less is lost where the products rejoin. Surfaces, chains and routes of several steps aren't counted, and can be far faster. Against 5 measured rates of silanes' and aluminium alkyls' eliminations at high pressure, the rates were off by a mean factor of 18.1 in ωB97M-V, 19.8 in PBE0-D3(BJ) and 86.0 in r²SCAN-D4. As free-energy barriers, in ωB97M-V, 8 differences between them of over 0.2 eV (0.68 on average) were 29% off, and 100% had the right sign. So ωB97M-V missed our pass mark (tenfold, with differences under 50% off and 85% right in sign). No transition metal's rate was checked, nor the slowing at low pressure. These rates aren't in the simulation.", "Ru(CH2CHCHCH2)(PhEt)": {"fastest_at_400_°C": "Ru(CH2CHCHCH2)(PhEt) → Ru(CH2CHCHCH2) + PhEt", "doubts": ["Some of these results are doubtful; see the notes after them."], "log10 of a ceiling on the calculated channels' forward rate per second at 200, 300 and 400 °C": {"ωB97M-V": [-13.3, -7.5, -3.5], "PBE0-D3(BJ)": [-13.3, -7.5, -3.5], "r²SCAN-D4": [-14.3, -8.4, -4.2], "ωB97M(2)": [-19.7, -12.8, -8.0], "CCSD(T)": [-17.3, -10.8, -6.2]}, "notes_on_the_results": {"doubts": ["ωB97M-V's energy of Ru(CH2CHCHCH2)(PhEt) → Ru(CH2CHCHCH2) + PhEt is 36 kJ/mol below CCSD(T)'s 345 (both electronic), so the main value is unsure.", "The energy of Ru(CH2CHCHCH2)(PhEt) → Ru(CH2CHCHCH2) + PhEt by ωB97M(2) lies 49 kJ/mol outside the other functionals' 309 to 318 (all electronic). Either side may be wrong."]}}, "O3": {"fastest_at_400_°C": "O3 → O2 + O", "log10 of a ceiling on the calculated channels' forward rate per second at 200, 300 and 400 °C": {"ωB97M-V": [0.5, 1.8, 2.7], "PBE0-D3(BJ)": [0.5, 1.8, 2.7], "r²SCAN-D4": [-1.4, 0.2, 1.4], "ωB97M(2)": [0.3, 1.6, 2.5], "CCSD(T)": [-1.6, 0.1, 1.3]}}, "H2": {"fastest_at_400_°C": "H2 → 2 H", "log10 of a ceiling on the calculated channels' forward rate per second at 200, 300 and 400 °C": {"ωB97M-V": [-39.8, -31.6, -25.8], "PBE0-D3(BJ)": [-38.0, -30.1, -24.5], "r²SCAN-D4": [-39.4, -31.3, -25.6], "ωB97M(2)": [-39.8, -31.6, -25.8], "CCSD(T)": [-40.2, -31.9, -26.1]}}}}, "simulated_growth": {"about": "Simulated every 25 °C. Growth is the metal's atoms a nm² in the last cycle, and counts from 0.15. It's unlimited, as in chemical vapour deposition, if it's over 30 or if a dose of the precursor by itself still deposits over a quarter as much after 200 to 1,900 s of it, on the shared steps, which lack any traps or routes that this cycle's add. That deposit may then still be changing, by tenfold or more. What one reactant deposits otherwise is named at about that share, and etching is a net loss of the metal. Such rates assume an endless supply of gas. Self-limited growth needn't be saturated, since the cycle may clear the residues that stop a reactant by itself. A window is where growth is self-limited, the metal's share of the deposit is within 9 at.% of the film's, the precursor doesn't go on depositing with its residues, and no foreign solid is named. One is named only if it's favoured at the end of every dose (in unlimited growth, of the precursor's), among the elements and the incomplete set of compounds, nearly all binary, that were calculated. The face also has to hold over one atom a nm² of each of its foreign elements, even if only in whole ligands, so a solid may be favoured within a window too. Of several, the one that gains most for each of its atoms is named, though another may be more stable. Where the cycles swing, and no solid passes that test in all of them, one that passes it in over half of them is named. All four functionals put every checked deposition from a halide, a carbonyl or RuO4 too far uphill, by about half of its enthalpy's mean size, so a lack of growth, or etching, may be false even where they agree.", "doubt": "As the precursor lands, a ligand already lets go of much of its hold on the metal, so its binding includes that, and its first barriers aren't those of the whole molecule. Whether a search finds such a form is partly chance, and can make similar precursors' binding differ by over 2 eV. The precursor's carbon has no sink in the model's main runs, so any that stays shuts the face, and limits the growth by assumption. A lack of deposition by the precursor alone, or a window's upper end, is therefore no sign that it's stable. Only bare C atoms and chains become graphite, so any other fragments can jam the face, and delay that by over 100 K. RuO3 leaves as fast as its vapour pressure in the model allows at 650 °C in r²SCAN+rVV10. That rate is an upper bound, and the pressure can be several powers of ten off, so any etching, onset or end of growth there is unsure. At 50 to 75 °C in rev-vdW-DF2; 75 and 125 to 175 °C in RPBE the cycles don't settle, but swing, and their mean is given. Such swings need the model's uniform layer, and may not be real. Near or below the simulated amounts of O*, DFT's layers rebuild the face or react, so their saturation is unsure, and a real face may go on reacting.", "rev-vdW-DF2": {"outcomes": {"50 °C": "no growth of Ru", "75 °C": "no growth of Ru, with solid C favoured", "100 °C": "no growth of Ru", "125 to 625 °C": "self-limited growth", "650 °C": "etching"}, "°C": [100, 150, 200, 250, 300, 350], "Ru in a cycle": [0.14, 1.4, 2.0], "Ru from the precursor alone, with no sink for its carbon": [0.007, 0, 0, 0, 0, 0, 0], "Ru from the precursor alone, if its residues can form solids, and its carbon graphite, with no barrier": [0.007, 0, 0.027, 0.017, 0, 0.023], "where_the_layer_swings_from_cycle_to_cycle_so_that_the_last_ones'_mean_is_given": "50 to 75 °C", "C left in broken ligands by its first dose": [16, 16, 17, 17, 19, 19, 19], "at_100_°C_where_the_cycles_give_no_growth": {"left_on_each_nm2": {"O*": 5.3, "H*": 4.5, "C*": 0.56}, "most_limiting_step": "cyclo[C(CHC)CCCHCHCH]* → CCHCHCHC(C)CHC*, in the dose and purge of O3. Its barrier on the bare face is 1.23 eV. Made ten times faster both ways, it raises the growth a few cycles later from 0.14 to 0.6, the most of 39 tried that pile up no residue. Over the last 20 of 200 more cycles the mean growth is 0.59 with that haste, and 0.14 without."}}, "r²SCAN+rVV10": {"outcomes": {"50 °C": "self-limited growth", "75 to 125 °C": "no growth of Ru", "150 to 650 °C": "self-limited growth"}, "°C": [100, 150, 200, 250, 300, 350], "Ru in a cycle": [0.022, 0.42, 1.2, 1.6, 1.6], "Ru from the precursor alone, with no sink for its carbon": [0, 0, 0, 0, 0, 0, 0], "Ru from the precursor alone, if its residues can form solids, and its carbon graphite, with no barrier": [0, 0, 0, 0, 0, 0.016], "still_changing_in_the_last_cycle": "50 °C", "C left in broken ligands by its first dose": [17, 17, 17, 17, 18, 19, 19]}, "optB88-vdW": {"outcomes": {"50 to 600 °C": "self-limited growth", "625 to 650 °C": "etching"}, "°C": [100, 150, 200, 250, 300, 350], "Ru in a cycle": [1.3, 1.4, 3.1], "Ru from the precursor alone, with no sink for its carbon": [0.01, 0, 0.0076, 0, 0, 0, 0], "Ru from the precursor alone, if its residues can form solids, and its carbon graphite, with no barrier": [0.01, 0, 0.016, 0, 32], "where_the_layer_swings_from_cycle_to_cycle_so_that_the_last_ones'_mean_is_given": "175 °C", "C left in broken ligands by its first dose": [15, 16, 16, 16, 19, 20, 20]}, "RPBE": {"outcomes": {"50 °C": "no growth of Ru, with solid C favoured", "75 to 425 °C": "self-limited growth", "450 °C": "no growth of Ru", "475 to 650 °C": "etching"}, "°C": [100, 150, 200, 250, 300, 350], "Ru in a cycle": [3.0], "Ru from the precursor alone, with no sink for its carbon": [0, 0, 0, 0, 0, 0], "Ru from the precursor alone, if its residues can form solids, and its carbon graphite, with no barrier": [0, 60], "where_the_layer_swings_from_cycle_to_cycle_so_that_the_last_ones'_mean_is_given": "75 and 125 to 175 °C", "C left in broken ligands by its first dose": [8.9], "at_50_°C_where_the_cycles_give_no_growth": {"most_limiting_step": "Ru(cyclo[C(CHCH3)CHCHCHCHCH])* → Ru* + cyclo[C(CHCH3)CHCHCHCHCH]*, in the dose and purge of Ru(CH2CHCHCH2)(PhEt). Its barrier on the bare face is 1.24 eV. Made ten times faster both ways, it raises the growth a few cycles later from 2.2e-07 to 1.1e-06, the most of 44 tried that pile up no residue. Over the last 20 of 200 more cycles the mean growth is 1.2e-06 with that haste, and 2.5e-07 without. It makes a bare adatom, which real growth may not need."}}, "rev-vdW-DF2, if every adsorbate crowds every other": {"50 to 175 °C": "no growth of Ru, with solid C favoured", "200 °C": "self-limited growth, with solid C favoured", "225 °C": "no growth of Ru, with solid C favoured", "250 to 625 °C": "self-limited growth", "650 °C": "etching"}}, "one_simulated_cycle": {"about": "Cycle 3 of rev-vdW-DF2's simulation at 275 °C, on each nm². Only the largest amounts are given.", "doses": [{"dose": "Ru(CH2CHCHCH2)(PhEt)", "gases_given_off_less_taken_up": {"H2(g)": 9.0, "Ru(CH2CHCHCH2)(PhEt)(g)": -1.6, "cyclo[C(CHCH2)CHCHCHCHCH](g)": 0.26, "CO(g)": 0.048, "CH2CHCHCH2(g)": 0.011}, "left_after_its_purge": {"O*": 3.2, "CCHC*": 2.9, "CCHC(C)CHC*": 1.4}}, {"dose": "O3", "gases_given_off_less_taken_up": {"O2(g)": 24000000, "O3(g)": -16000000, "CO2(g)": 17, "H2O(g)": 2.7, "H2(g)": 0.19, "CO(g)": 0.072}, "left_after_its_purge": {"O*": 13}}, {"dose": "H2", "gases_given_off_less_taken_up": {"H2(g)": -10, "H2O(g)": 10}, "left_after_its_purge": {"O*": 3.3}}]}, "simulated_window_up_to_400_°C": {"rev-vdW-DF2": "125 to 400 °C", "r²SCAN+rVV10": "50 and 150 to 400 °C", "optB88-vdW": "50 to 400 °C", "rev-vdW-DF2, if every adsorbate crowds every other": "250 to 400 °C", "what the precursor's own deposition leaves of each window if its carbon can also become graphite with no barrier": {"rev-vdW-DF2": "125 to 375 °C", "r²SCAN+rVV10": "50 and 150 to 400 °C", "optB88-vdW": "50 to 300 °C"}, "caveat": "Within rev-vdW-DF2's window, a long dose of the precursor by itself favours solid C. It might go on decomposing on that solid, which the model can't show, so a real window may end far lower.", "solids_within_a_cycle": "At 275 °C rev-vdW-DF2 favours solid C after Ru(CH2CHCHCH2)(PhEt), by 0.58 eV an atom; and RuO2 after O3, by 0.73 eV an atom. The model keeps such atoms on top, for another dose to remove, so a real film may be less pure, or that solid."}}